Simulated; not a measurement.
{"material": "amorphous SiO₂/largely crystalline HfO₂ with an oxide layer of 75% Ge and 25% Ce", "family": "dipole layers between amorphous silica and largely crystalline hafnia", "design": {"dopant": "Ge", "codopant": "Ce", "share": 25}, "added_cations_1e14_per_cm2": {"Ce": 1.81, "Ge": 5.44}, "method": "Learned potentials made this structure. NEP89 quenched the two films, and PET-MAD relaxed them, and then, with every mass set to 25 u, melted the middle of the stack at 5000 K, held it at 3200 K for 4.5 ps, cooled it to 1400 K in 9 ps and then to 100 K, and relaxed it. r²SCAN at 500 eV (PAW, Γ point, dipole correction) then relaxed it for up to 12 steps, towards 0.12 eV/Å. Atoms tagged 0 stayed where the potentials put them, and those tagged 2 moved as one body. The undoped stacks' and crystalline oxides' values were calculated beforehand in the DFT code, with the same PAW files. A threshold shift is the vacuum step of a blank, which is the same stack with a layer of HfO₂, less this stack's.", "check_against_measurements": "This method missed its check: for six elements, differences between mean shifts were 0.32 V off, where 0.25 was allowed and predicting no change gives 0.44. That supports a large change's direction, and not its size. The other quantities are unchecked. No measured shift was compared for Ce. No measured shift was compared for Ge.", "limits": "There is no silicon channel, gate metal or fixed charge, and the layer was put at the interface by hand. The potentials have no explicit long-range electrostatics. PET-MAD's energies favour large dipoles more than r²SCAN's do, so it probably exaggerates differences between layers. The slab's free faces can set its gap. The melt's height is fixed by an assumed volume for each oxide, which the added thickness mostly repeats.", "note": "This is one small glass. Its step scatters from glass to glass by 0.6 to 1.2 V, depending on the layer, so only the mean of many is a prediction. A state's shares are as the DFT code divides it among the atoms, and another division would give other shares.", "zero_of_the_shifts": "The blank only adds HfO₂ to HfO₂, which should shift nothing, yet its vacuum step lies 0.26 ± 0.05 V from that of the stack with no layer, for an unknown cause. So the zero of these shifts is unsure by about that much, and those from the blank were mostly more negative than the measured ones.", "threshold_shift_of_all_cells_V": {"mean": -0.281, "standard_error": 0.07, "cells": 121, "mean_from_the_stack_with_no_layer": -0.006}, "r2SCAN": {"vacuum_step_hafnia_less_silica_eV": -1.536, "slab_gap_eV": 1.847, "highest_filled_state_shares": {"O": 0.96, "Si": 0.0, "Hf": 0.04, "Ge": 0.01, "Ce": 0.0}, "lowest_empty_state_shares": {"O": 0.03, "Si": 0.0, "Hf": 0.0, "Ge": 0.0, "Ce": 0.96}, "threshold_shift_V": -0.108, "largest_force_left_eV_per_angstrom": 0.109, "dopants": {"Ce": {"effective_coordination_number": 4.02, "oxygen_bond_angstrom": 2.136, "share_of_its_oxygens_on_Si": 0.25, "share_of_its_oxygens_on_Hf": 0.5}, "Ge": {"effective_coordination_number": 4.1, "oxygen_bond_angstrom": 1.773, "share_of_its_oxygens_on_Si": 0.27, "share_of_its_oxygens_on_Hf": 0.55}}, "Si_O_Si_bridges": 44, "oxygens_on_one_Si": 8, "O_O_bonds": 0}, "structure_from_the_learned_potentials": {"cell_angstrom": [10.5, 10.5, 29.0], "elements": "O Si Si O O Si Si O O Si O O Si O O O O O Si O O O O O O O O O Si O O Si O O O Si Si O O O Si O O O Si O O Si O O Si Si Si O Si O O O O Si O O Si Si Si O Si Si O O O O O O Hf O Hf Hf O O O O Hf Hf O Hf O O O O O O Hf Hf O O Hf Hf O O Hf O O Hf Hf O O O O Hf Hf O O Hf O O Hf O O O O O Hf O O Hf O Hf O Hf O O O O Hf O O O Hf O O O O Hf O Ge O O O O O Ce O O Ge Ge Ce Ge O O O O O O O Ge O Ge", "tags": "011101000001011010001111010101010000000011110111101000111001010111011001112211222121221112221211221122122221111211211122121212111222221211221121111111111111111111111111", "positions_angstrom": [[0.079, 10.281, 7.559], [8.67, 3.677, 11.232], [6.736, 5.691, 10.443], [0.911, 3.583, 9.692], [1.404, 2.57, 7.355], [6.923, 3.435, 8.953], [5.028, 10.358, 6.923], [2.867, 2.865, 5.245], [10.083, 4.404, 7.578], [9.795, 4.608, 5.967], [2.537, 8.238, 8.327], [8.446, 3.444, 9.604], [1.362, 2.436, 5.733], [8.917, 8.421, 11.542], [4.886, 0.584, 11.037], [9.0, 10.304, 5.4], [7.721, 6.856, 9.918], [5.268, 10.115, 8.502], [1.043, 3.939, 8.155], [8.203, 4.44, 5.616], [8.681, 9.139, 8.997], [5.68, 6.336, 11.47], [1.148, 2.046, 11.682], [0.635, 8.808, 10.169], [4.459, 1.349, 6.619], [5.539, 8.015, 13.308], [0.972, 0.906, 5.343], [4.149, 8.747, 10.587], [0.024, 10.211, 5.921], [2.372, 4.482, 11.559], [4.045, 9.175, 6.39], [4.756, 2.186, 10.897], [6.815, 3.069, 7.399], [0.403, 8.743, 5.4], [2.076, 5.134, 7.76], [9.358, 0.05, 8.611], [3.682, 5.298, 7.982], [0.218, 3.483, 5.206], [10.279, 6.094, 5.517], [7.656, 1.917, 5.28], [2.714, 5.864, 10.779], [2.441, 5.108, 14.119], [9.656, 4.696, 12.116], [3.314, 2.48, 10.159], [0.621, 7.326, 6.14], [3.802, 5.531, 9.606], [4.734, 2.855, 12.349], [5.25, 9.849, 10.091], [6.659, 9.251, 10.571], [2.228, 7.192, 5.929], [10.468, 8.838, 11.691], [4.264, 2.882, 6.091], [7.805, 0.562, 6.145], [8.265, 0.832, 7.69], [10.255, 1.247, 11.386], [5.959, 2.508, 9.85], [6.323, 4.95, 9.077], [6.435, 10.212, 6.141], [4.238, 3.925, 7.348], [8.973, 5.059, 13.586], [4.31, 6.599, 7.228], [1.423, 6.461, 10.004], [3.308, 7.849, 6.938], [1.976, 3.105, 10.808], [1.151, 7.751, 9.035], [9.947, 0.895, 9.831], [7.058, 3.302, 5.828], [7.984, 8.411, 10.246], [3.129, 6.832, 12.043], [5.545, 3.432, 5.211], [0.199, 7.421, 7.725], [9.009, 2.197, 11.805], [7.078, 7.8, 19.492], [4.482, 3.751, 20.001], [4.206, 3.767, 22.268], [0.324, 3.77, 23.742], [3.082, 0.186, 18.317], [2.944, 7.377, 17.751], [5.622, 5.522, 21.785], [3.092, 5.517, 21.98], [2.766, 0.266, 23.79], [1.267, 6.568, 16.531], [6.87, 2.016, 23.368], [0.635, 5.443, 19.752], [8.343, 5.517, 21.98], [6.871, 9.015, 23.368], [0.632, 7.911, 12.802], [1.696, 0.186, 19.876], [1.709, 7.119, 19.422], [8.015, 7.265, 23.792], [5.575, 3.77, 23.74], [5.619, 2.02, 21.783], [3.347, 3.526, 18.164], [1.621, 9.014, 23.37], [7.276, 4.511, 11.465], [9.767, 3.788, 20.179], [1.621, 5.516, 23.371], [4.208, 7.267, 22.269], [2.022, 1.926, 18.089], [4.385, 0.326, 20.069], [1.621, 2.016, 23.368], [0.325, 0.27, 23.741], [4.621, 1.858, 18.025], [9.458, 3.767, 22.268], [9.457, 7.268, 22.268], [0.324, 7.271, 23.744], [0.37, 2.021, 21.785], [6.592, 9.997, 17.793], [9.748, 0.272, 20.154], [5.674, 9.155, 19.637], [5.694, 5.579, 19.642], [3.093, 9.016, 21.98], [1.827, 3.885, 19.569], [8.417, 3.736, 18.547], [8.016, 0.266, 23.791], [3.308, 3.689, 16.217], [8.355, 0.368, 18.568], [6.933, 3.762, 19.972], [2.766, 7.264, 23.793], [3.092, 2.018, 21.979], [5.411, 5.346, 14.234], [8.342, 9.017, 21.98], [5.931, 0.832, 16.428], [2.767, 3.766, 23.794], [9.679, 7.089, 19.97], [9.456, 0.268, 22.267], [3.675, 0.219, 16.232], [5.854, 2.039, 19.716], [4.214, 8.868, 18.242], [4.206, 0.268, 22.267], [5.574, 0.271, 23.741], [0.372, 5.521, 21.786], [8.343, 2.018, 21.978], [5.574, 7.27, 23.744], [0.515, 9.02, 19.549], [0.371, 9.02, 21.784], [7.531, 5.658, 18.6], [9.304, 9.026, 18.39], [6.871, 5.516, 23.37], [5.621, 9.02, 21.785], [4.669, 7.27, 20.225], [4.102, 5.627, 18.179], [8.017, 3.766, 23.793], [0.643, 1.988, 19.636], [10.217, 4.955, 17.985], [10.103, 5.873, 16.479], [7.161, 2.088, 18.123], [1.716, 9.151, 17.887], [10.108, 5.528, 14.708], [5.926, 2.724, 15.449], [3.243, 9.186, 13.495], [1.826, 6.909, 14.258], [3.486, 7.863, 15.77], [9.673, 1.979, 18.291], [6.234, 6.403, 13.184], [4.099, 9.396, 15.1], [4.136, 3.674, 14.326], [4.151, 8.27, 12.257], [10.44, 10.382, 12.201], [8.901, 7.066, 16.842], [8.374, 4.06, 16.53], [8.24, 3.66, 13.953], [7.948, 6.327, 13.479], [5.72, 9.983, 14.976], [7.033, 0.342, 20.099], [7.715, 2.887, 15.436], [7.917, 1.182, 15.809], [8.466, 7.297, 18.573]]}, "structure_after_r2SCAN": {"cell_angstrom": [10.5, 10.5, 29.0], "elements": "O Si Si O O Si Si O O Si O O Si O O O O O Si O O O O O O O O O Si O O Si O O O Si Si O O O Si O O O Si O O Si O O Si Si Si O Si O O O O Si O O Si Si Si O Si Si O O O O O O Hf O Hf Hf O O O O Hf Hf O Hf O O O O O O Hf Hf O O Hf Hf O O Hf O O Hf Hf O O O O Hf Hf O O Hf O O Hf O O O O O Hf O O Hf O Hf O Hf O O O O Hf O O O Hf O O O O Hf O Ge O O O O O Ce O O Ge Ge Ce Ge O O O O O O O Ge O Ge", "tags": "011101000001011010001111010101010000000011110111101000111001010111011001112211222121221112221211221122122221111211211122121212111222221211221121111111111111111111111111", "positions_angstrom": [[0.079, 10.281, 7.559], [8.648, 3.672, 11.216], [6.721, 5.689, 10.437], [0.9, 3.581, 9.689], [1.404, 2.57, 7.355], [6.915, 3.441, 8.948], [5.028, 10.358, 6.923], [2.867, 2.865, 5.245], [10.083, 4.404, 7.578], [9.795, 4.608, 5.967], [2.537, 8.238, 8.327], [8.437, 3.438, 9.592], [1.362, 2.436, 5.733], [8.886, 8.453, 11.526], [4.891, 0.585, 11.029], [9.0, 10.304, 5.4], [7.721, 6.844, 9.918], [5.268, 10.115, 8.502], [1.043, 3.939, 8.155], [8.203, 4.44, 5.616], [8.657, 9.149, 8.992], [5.654, 6.331, 11.452], [1.156, 2.036, 11.674], [0.623, 8.814, 10.152], [4.459, 1.349, 6.619], [5.444, 8.013, 13.302], [0.972, 0.906, 5.343], [4.086, 8.765, 10.579], [0.024, 10.211, 5.921], [2.363, 4.467, 11.543], [4.045, 9.175, 6.39], [4.744, 2.184, 10.871], [6.815, 3.069, 7.399], [0.403, 8.743, 5.4], [2.076, 5.134, 7.76], [9.358, 0.05, 8.611], [3.682, 5.298, 7.982], [0.218, 3.483, 5.206], [10.279, 6.094, 5.517], [7.656, 1.917, 5.28], [2.694, 5.856, 10.77], [2.332, 5.077, 14.096], [9.615, 4.704, 12.1], [3.3, 2.459, 10.122], [0.621, 7.326, 6.14], [3.792, 5.529, 9.607], [4.704, 2.87, 12.309], [5.22, 9.837, 10.087], [6.611, 9.202, 10.565], [2.228, 7.192, 5.929], [10.441, 8.844, 11.663], [4.264, 2.882, 6.091], [7.805, 0.562, 6.145], [8.265, 0.832, 7.69], [10.254, 1.249, 11.381], [5.948, 2.501, 9.825], [6.312, 4.954, 9.065], [6.435, 10.212, 6.141], [4.238, 3.925, 7.348], [8.894, 5.06, 13.554], [4.31, 6.599, 7.228], [1.405, 6.458, 9.999], [3.308, 7.849, 6.938], [1.977, 3.092, 10.787], [1.15, 7.752, 9.029], [9.947, 0.899, 9.827], [7.058, 3.302, 5.828], [7.957, 8.406, 10.232], [3.094, 6.818, 12.042], [5.545, 3.432, 5.211], [0.199, 7.421, 7.725], [9.01, 2.2, 11.799], [6.898, 7.792, 19.397], [4.326, 3.754, 19.953], [4.044, 3.77, 22.216], [0.162, 3.772, 23.69], [2.906, 0.195, 18.279], [2.797, 7.382, 17.735], [5.459, 5.525, 21.733], [2.93, 5.52, 21.928], [2.604, 0.268, 23.739], [1.153, 6.574, 16.494], [6.708, 2.019, 23.316], [0.479, 5.449, 19.712], [8.181, 5.52, 21.928], [6.708, 9.018, 23.316], [0.586, 7.872, 12.746], [1.528, 0.193, 19.833], [1.55, 7.126, 19.39], [7.853, 7.268, 23.74], [5.413, 3.773, 23.688], [5.457, 2.022, 21.731], [3.191, 3.533, 18.132], [1.459, 9.017, 23.318], [7.249, 4.493, 11.444], [9.607, 3.795, 20.12], [1.458, 5.518, 23.319], [4.045, 7.27, 22.217], [1.865, 1.94, 18.058], [4.225, 0.339, 20.013], [1.458, 2.019, 23.316], [0.163, 0.272, 23.69], [4.469, 1.869, 17.97], [9.296, 3.77, 22.216], [9.295, 7.271, 22.216], [0.162, 7.274, 23.692], [0.208, 2.023, 21.733], [6.426, 10.016, 17.752], [9.59, 0.278, 20.096], [5.511, 9.158, 19.59], [5.544, 5.595, 19.589], [2.931, 9.019, 21.928], [1.671, 3.896, 19.532], [8.26, 3.736, 18.488], [7.854, 0.268, 23.739], [3.166, 3.676, 16.186], [8.204, 0.372, 18.522], [6.777, 3.768, 19.921], [2.603, 7.266, 23.741], [2.93, 2.021, 21.927], [5.319, 5.369, 14.232], [8.18, 9.02, 21.928], [5.776, 0.858, 16.398], [2.604, 3.769, 23.742], [9.508, 7.082, 19.911], [9.294, 0.27, 22.215], [3.516, 0.237, 16.187], [5.7, 2.046, 19.672], [4.046, 8.89, 18.204], [4.044, 0.27, 22.215], [5.412, 0.274, 23.689], [0.21, 5.524, 21.734], [8.181, 2.021, 21.926], [5.412, 7.273, 23.692], [0.351, 9.028, 19.501], [0.209, 9.023, 21.732], [7.386, 5.654, 18.537], [9.134, 9.024, 18.346], [6.709, 5.518, 23.318], [5.459, 9.023, 21.733], [4.494, 7.272, 20.166], [3.948, 5.624, 18.136], [7.854, 3.768, 23.741], [0.48, 2.004, 19.587], [10.084, 4.945, 17.929], [9.997, 5.877, 16.434], [7.011, 2.09, 18.079], [1.548, 9.152, 17.848], [10.029, 5.516, 14.674], [5.792, 2.748, 15.396], [3.137, 9.208, 13.459], [1.75, 6.901, 14.233], [3.353, 7.882, 15.75], [9.524, 1.976, 18.238], [6.155, 6.408, 13.173], [3.963, 9.411, 15.078], [4.03, 3.685, 14.292], [4.071, 8.288, 12.246], [10.438, 10.382, 12.192], [8.784, 7.066, 16.782], [8.231, 4.058, 16.474], [8.147, 3.659, 13.9], [7.874, 6.332, 13.455], [5.577, 10.01, 14.94], [6.876, 0.343, 20.054], [7.585, 2.889, 15.372], [7.766, 1.19, 15.762], [8.31, 7.29, 18.505]]}, "run_times": ["melt and quench of 2 cells with the learned potential PET-MAD, 64 runs (168 atoms): 2,099 to 6,248 s each on 4 vCPUs (AMD EPYC, Intel Xeon).", "r²SCAN relaxation, 127 runs (168 atoms): 336 to 10,335 s each on 16 vCPUs (AMD EPYC, Intel Xeon).", "HSE06 single point, 4 runs (168 atoms): 605 to 1,280 s each on 16 vCPUs (AMD EPYC, Intel Xeon)."]}